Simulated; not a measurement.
{"formula": "Rb6BrCl2F3", "space_group": "C2/m", "property": "effective masses", "method": {"name": "r²SCAN+rVV10 without spin–orbit coupling or phonons, as the bare bands' conductivity masses, averaged over each edge's carriers at 300 K", "program": "The DFT code and BoltzTraP2 26.3.1", "known_error": "In our tests against HSE06 with spin–orbit coupling, r²SCAN's mean masses were 8% off for the electrons of 12 semiconductors and 13% off for the holes of nine, which were mostly too light."}, "notes": ["A carrier's mass is the harmonic mean over directions.", "The distance to the next band is the least at one k-point, among the states within 0.1 eV of the edge.", "Values are capped at 50 mₑ. A heavier mass is only rough, and the interpolation's noise can make it far too light.", "The remaining notes are on the crystal's structure and ground state.", "The gap of a halide in r²SCAN+rVV10 is typically 25 to 35% too narrow, by our tests."], "values": {"electron_mass_mₑ": 0.45, "electron_masses_by_direction_mₑ": {"at 18° from [10−1]": 0.43, "at 23° from [101]": 0.45, "along b": 0.46}, "electron_density_of_states_mass_mₑ": 0.44, "effective_density_of_conduction_states_at_300_K_per_cm3": 7.4e+18, "conduction_bottom_at": "Γ", "distance_to_the_next_conduction_band_eV": 1.27, "hole_mass_mₑ": 2.9, "hole_masses_by_direction_mₑ": {"along b": 0.99, "along c": "over 50", "normal to the bc plane": "over 50"}, "hole_density_of_states_mass_mₑ": 6.2, "effective_density_of_valence_states_at_300_K_per_cm3": 3.8e+20, "valence_top_at": "Γ", "distance_to_the_next_valence_band_eV": 0.14}, "structure": {"cell": {"a": 18.872, "b": 4.282, "c": 8.679, "beta": 104.36}, "sites": [["Rb", "4i", 0.1583, 0, 0.6056], ["Rb", "4i", 0.1789, 0, 0.063], ["Rb", "4i", 0.4902, 0, 0.2824], ["Br", "2a", 0, 0, 0], ["Cl", "4i", 0.3335, 0, 0.6661], ["F", "2c", 0, 0, 0.5], ["F", "4i", 0.3332, 0, 0.1686]], "relaxed_in": "r²SCAN+rVV10", "starting_structure": "a calculated one from the Alexandria database"}, "ground_state": {"method": "r²SCAN+rVV10", "program": "dft", "energy_above_hull_meV_per_atom": 44, "magnetic_order": "none"}, "notes_on_the_results": {"notes": ["Holes, whose edge lies at Γ: 0.99 mₑ along b, 73 along c and 3000 normal to the bc plane, with a harmonic mean of 2.93. Their density-of-states mass, with all bands and valleys, is 6.17 mₑ. At the edge's own wavevector, the next band lies 0.23 eV lower. Among the states within 0.1 eV of the edge, that vertical distance falls to about 0.14 eV."]}, "run_times": {"this_property": ["r²SCAN+rVV10 single point with band energies, 5 runs (12 atoms, 36 k-points): from 10 s (bands at 257 k-points) to 22 s (bands at 320 k-points) on 16 vCPUs (Intel Xeon), summing to 81 s.", "BoltzTraP2, band interpolation and Boltzmann transport (12 atoms, 3 bands, 477 irreducible k-points): 4 s on 4 vCPUs (Intel Xeon).", "Together these used 22 vCPU-minutes."]}}